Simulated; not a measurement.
{"formula": "La4BiSb2Se", "space_group": "P2/m", "property": "optical response and colour of a metal", "method": {"name": "r²SCAN+rVV10", "program": "dft", "known_error": "In our tests on 21 metals, its reflectance near 633 nm missed the measured one by 4 percentage points in the median, but by 19 to 28 in copper, TiN and AuAl₂, and in an earlier test by 38 in VN."}, "notes": ["The spectrum is that of independent particles, without local fields or spin–orbit coupling. The free electrons' damping isn't calculated, but taken as 0.1 eV. The transitions between bands are smeared by 0.1 eV, and their lifetimes, which would smooth peaks and dips, are left out.", "A reflectance is a flat surface's at normal incidence, and the colour is that of its mirror reflection in daylight. They and ε are means over polarisations. The film is free-standing and has that mean ε, and the sunlight is AM1.5G. The sphere is far smaller than the wavelength, and a value for a range is a mean over photon energy.", "r²SCAN+rVV10 misplaces the f levels of La, so the transitions from or to them are unreliable.", "The lowest plasmon is taken as the first energy at which ε₁ rises through zero with an ε₂ under 2, or under 5 if that zero is sharp. The strongest peak of energy loss can lie far higher."], "structure": {"cell": {"a": 7.896, "b": 4.566, "c": 7.893, "beta": 109.47}, "sites": [["La", "2m", 0.2479, 0, 0.7449], ["La", "2n", 0.2507, 0.5, 0.2556], ["Bi", "1a", 0, 0, 0], ["Sb", "1e", 0.5, 0.5, 0], ["Sb", "1g", 0.5, 0, 0.5], ["Se", "1f", 0, 0.5, 0.5]], "relaxed_in": "r²SCAN+rVV10", "starting_structure": "a calculated one from the Alexandria database"}, "values": {"unscreened_plasma_energy_of_free_electrons_eV": 3.05, "polarisation_of_plasmon_and_onset": "none, as they are those of the mean ε", "lowest_plasmon_eV": 0.87, "interband_onset_eV": null, "width_of_clear_window_above_plasmon_eV": 0.23, "reflectance_percent": {"450 nm": 35, "550 nm": 34, "633 nm": 35, "650 nm": 35}, "permittivity_at_633_nm": {"ε1": 9.6, "ε2": 8.7}, "interband_ε2": {"0.5 eV": 1.2, "0.75 eV": 0.57, "1 eV": 0.56, "1.25 eV": 2.3, "1.5 eV": 5.2, "2 eV": 8.7, "3 eV": 9.7, "5 eV": 8.8}, "colour_CIELAB": {"L*": 66, "a*": 0, "b*": -1, "C*": 1}, "sunlight_absorbed_by_an_opaque_piece_percent": 64, "daylight_through_a_10_nm_film_percent": 42, "width_of_hyperbolic_range_eV": 0.0, "absorption_of_a_small_sphere_in_water_um2_per_um3": {"400 to 700 nm": 11, "700 to 1350 nm": 3.4}, "mean_interband_ε2_from_800_to_2500_nm": 1.8}, "ground_state": {"method": "r²SCAN+rVV10", "program": "dft", "energy_above_hull_meV_per_atom": 10, "magnetic_order": "none"}, "notes_on_the_results": {"notes": ["With the transitions between bands, the lowest plasmon lies at 0.87 eV, where the mean ε₁ rises through zero and ε₂, with the free electrons' part, is 1.9.", "Up to 8 eV, the mean ε₂ of the transitions between bands has a local peak of 11 at 3.4 eV. It is already over 1 at 0.3 eV, the lowest energy that is looked at, so no onset is given. But it falls under 1 higher up. Counting only energies below 5 eV, it stays there longest from 0.54 eV, and that stretch ends at 1.11 eV. It stays under 1 from the plasmon up to 1.11 eV, which is a clear window of 0.23 eV.", "Between 0.5 and 5 eV, a small sphere of it in water absorbs with its most prominent peak at 0.79 eV, where its cross-section for each volume is 34 μm² per μm³ and ε is −3.4 + 2.4i for the polarisation that absorbs most. By 5 eV that cross-section has risen further, to 45. The sphere's plasmon needs ε₁ near −3.5 and a small ε₂.", "From 5.39 eV to 5.67 eV, ε₁ is negative for one polarisation and positive for another. But to count as hyperbolic it has to be larger in size than ε₂ in both, and no such range is 0.05 eV wide. Within that stretch it comes nearest at 5.56 eV, where ε is −0.85 + 8.2i at 21° from c and 1.2 + 9.2i along b."]}, "run_times": {"this_property": ["r²SCAN+rVV10 single point with independent-particle optics (8 atoms, 240 k-points, 120-point k-mesh for the optics, 174 bands, k·p interpolation between the k-points): 60 s on 16 vCPUs (AMD EPYC)."]}}